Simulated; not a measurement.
{"material": "amorphous Hf₂La₂O₇ on Si", "family": "amorphous insulators on silicon, germanium and other cubic channels", "design": {"channel": "Si", "host": "Hf", "guest": "La", "share": 0.5, "nitrogen": 0}, "what": "one periodic stack of amorphous Hf₂La₂O₇ and Si(001), with two interfaces", "formula": "Hf20La20O86Si88", "method": "A stack is periodic, with two abrupt interfaces on Si(001), and has no native oxide, interlayer, hydrogen or fixed charge. The insulator has just enough extra anions to take the electrons of the faces' cut bonds. The insulator was melted and quenched between the faces by the learned potential PET-MAD, with every mass set to 25 u, under restraints that keep the channel whole, its back bonds free of anions, the anions apart and the film unpolarised. Then r²SCAN relaxed it for up to about eight steps at one k-point, with the channel's inner planes held, and lined up the two sides by the potentials at their atoms. The insulator's edges are medians over 6 cells of the glass alone, which PET-MAD quenched and r²SCAN relaxed. They are from PBE0 with 1/ε∞ of exact exchange, in one snapshot of PET-MAD's zero-point and 300 K vibrations. The channel's edges are HSE06's at r²SCAN's lattice, with the valence edge raised as spin–orbit coupling raises r²SCAN's. The code is our DFT code, but for the channel's lattice and spin–orbit shift and the glass's ε∞, which are VASP's.", "check_against_measurements": {"summary": "This method failed its check, against internal photoemission from one group on 12 channels and photoemission from seven groups on silicon. Between channels, a change in the insulator's conduction edge over the channel's valence edge was 0.68 eV off (root mean square), where 0.5 was allowed and predicting no change gives 0.70. A change of insulator was 0.69 eV off for electrons, against 0.64, and 0.87 for holes, against 0.92. Without silica, both were about twice as far off as predicting no change. Against internal photoemission, the conduction edges of insulators other than silica lay 0.5 eV too low on silicon, on average, and 0.5 eV too high on germanium. Barriers for holes were 0.7 eV too high on average, and Al₂O₃'s and HfO₂'s on silicon 0.9 to 2.3 eV too high. Nine of the alloy channels weren't compared, SiGe among them. The channel's gap, which the barrier for electrons subtracts, is unchecked, as are the density, the permittivity and the bonds.", "properties": {}}, "caveats": ["The potential feels no long-range field, and it sets where the ions near the interface end up, and so the interface's dipole. Melting eight pairs again in r²SCAN moved their mean barriers by up to 0.7 eV, and the standard errors leave that out.", "A stack has a gap if r²SCAN gives it over 0.3 eV at its one k-point. The others are averaged in, and the mean is unsound if they are the majority.", "By our own rule, a cell is partly crystallised if its cations' strongest Bragg peak is over half a perfect crystal's. Glassy ones have 0.15 to 0.4 of it, and some lie between.", "The hybrid's gaps of these glasses can miss those of real films by about 2 eV either way. Silica's is 9.9 eV against a measured 8.9 (Afanas'ev and Stesmans, 2000)."], "against_photoemission": "This very pair wasn't compared. In the check's Al₂Hf₂O₇ on Si, the insulator's conduction edge over the channel's valence edge is 0.76 eV below one group's measured value, and the barrier for holes is 1.77 eV above one group's measured value. In the check's AlLaO₃ on Si, the insulator's conduction edge over the channel's valence edge is within 0.1 eV of one group's measured value, and the barrier for holes is 0.36 eV above what follows from that group's gap of the insulator. In the check's HfO₂ on Si, the insulator's conduction edge over the channel's valence edge is 0.65 eV below the median of 3 series of measurements (whose values span 0.1 eV), and the barrier for holes is 1.12 eV above the median of 6 series of measurements (whose values span 0.6 eV). In the check's Hf₀.₇Si₀.₃O₂ on Si, the insulator's conduction edge over the channel's valence edge is 0.37 eV below the median of 2 series of measurements (whose values span 0.5 eV), and the barrier for holes is 1.20 eV above the median of 2 series of measurements (whose values span 0.6 eV). In the check's Hf₀.₉Si₀.₁O₂ on Si, the insulator's conduction edge over the channel's valence edge is 0.25 eV below one group's measured value, and the barrier for holes is 0.63 eV above one group's measured value. In the check's LaLuO₃ on Si, the insulator's conduction edge over the channel's valence edge is 0.12 eV below one group's measured value, and the barrier for holes is 0.21 eV above what follows from that group's gap of the insulator. In the check's LaScO₃ on Si, the insulator's conduction edge over the channel's valence edge is 0.18 eV below one group's measured value, and the barrier for holes is within 0.1 eV of what follows from that group's gap of the insulator. This design may miss by another amount.", "this_stack": {"electron_barrier_ev": 1.688, "hole_barrier_ev": 2.964, "r2scan_gap_at_one_k_point_ev": 1.065}, "mean_of_all_stacks": {"electron_barrier_ev": 1.692, "hole_barrier_ev": 2.958, "percent_with_a_gap": 90.0}, "partly_crystallised": false, "strongest_bragg_peak_of_the_cations": 0.239, "mean_atom_of_the_channel_faces": {"bonds_to_insulator_anions": 2.0, "bonds_to_insulator_cations": 0.0, "bonds_along_the_face": 0.0, "share_with_under_four_bonds": 0.0}, "largest_force_left_ev_angstrom": 0.039, "quench_ps": 13.8, "structure_from_learned_potential": {"lattice_angstrom": [[10.88, 0.0, 0.0], [0.0, 10.88, 0.0], [0.0, 0.0, 31.427]], "sites_fractional": [["Si", 0.9918, 0.9844, 0.4281], ["Si", 0.2797, 0.2642, 0.4344], ["Si", 0.0364, 0.5143, 0.4393], ["Si", 0.2353, 0.7303, 0.4343], ["Si", 0.5286, 0.024, 0.4353], ["Si", 0.7424, 0.2264, 0.435], ["Si", 0.4824, 0.4796, 0.4367], ["Si", 0.7788, 0.7709, 0.4292], ["Si", 0.1344, 0.3753, 0.392], ["Si", 0.3838, 0.1241, 0.3903], ["Si", 0.1334, 0.871, 0.3887], ["Si", 0.3764, 0.6204, 0.3913], ["Si", 0.6311, 0.3749, 0.3938], ["Si", 0.8775, 0.1257, 0.3878], ["Si", 0.6274, 0.8764, 0.3898], ["Si", 0.8858, 0.6156, 0.3931], ["Si", 0.0047, 0.254, 0.3473], ["Si", 0.2543, 0.002, 0.3468], ["Si", 0.0007, 0.7477, 0.3469], ["Si", 0.252, 0.4998, 0.3463], ["Si", 0.5051, 0.254, 0.3472], ["Si", 0.7508, 0.0008, 0.3453], ["Si", 0.4996, 0.7495, 0.3476], ["Si", 0.7521, 0.5003, 0.3486], ["Si", 0.125, 0.125, 0.3029], ["Si", 0.375, 0.375, 0.3029], ["Si", 0.125, 0.625, 0.3029], ["Si", 0.375, 0.875, 0.3029], ["Si", 0.625, 0.125, 0.3029], ["Si", 0.875, 0.375, 0.3029], ["Si", 0.625, 0.625, 0.3029], ["Si", 0.875, 0.875, 0.3029], ["Si", 0.0, 0.0, 0.2596], ["Si", 0.25, 0.25, 0.2596], ["Si", 0.0, 0.5, 0.2596], ["Si", 0.25, 0.75, 0.2596], ["Si", 0.5, 0.0, 0.2596], ["Si", 0.75, 0.25, 0.2596], ["Si", 0.5, 0.5, 0.2596], ["Si", 0.75, 0.75, 0.2596], ["Si", 0.125, 0.375, 0.2164], ["Si", 0.375, 0.125, 0.2164], ["Si", 0.125, 0.875, 0.2164], ["Si", 0.375, 0.625, 0.2164], ["Si", 0.625, 0.375, 0.2164], ["Si", 0.875, 0.125, 0.2164], ["Si", 0.625, 0.875, 0.2164], ["Si", 0.875, 0.625, 0.2164], ["Si", 0.0, 0.25, 0.1731], ["Si", 0.25, 0.0, 0.1731], ["Si", 0.0, 0.75, 0.1731], ["Si", 0.25, 0.5, 0.1731], ["Si", 0.5, 0.25, 0.1731], ["Si", 0.75, 0.0, 0.1731], ["Si", 0.5, 0.75, 0.1731], ["Si", 0.75, 0.5, 0.1731], ["Si", 0.125, 0.125, 0.1298], ["Si", 0.375, 0.375, 0.1298], ["Si", 0.125, 0.625, 0.1298], ["Si", 0.375, 0.875, 0.1298], ["Si", 0.625, 0.125, 0.1298], ["Si", 0.875, 0.375, 0.1298], ["Si", 0.625, 0.625, 0.1298], ["Si", 0.875, 0.875, 0.1298], ["Si", 0.9972, 0.0015, 0.0852], ["Si", 0.2491, 0.2506, 0.0886], ["Si", 0.0009, 0.4998, 0.0857], ["Si", 0.2495, 0.7514, 0.0846], ["Si", 0.5001, 0.0012, 0.0856], ["Si", 0.7513, 0.2498, 0.0851], ["Si", 0.4979, 0.5053, 0.0853], ["Si", 0.7496, 0.7521, 0.0879], ["Si", 0.1283, 0.3711, 0.0439], ["Si", 0.3702, 0.1289, 0.0447], ["Si", 0.1257, 0.8793, 0.0415], ["Si", 0.3747, 0.6316, 0.039], ["Si", 0.6311, 0.3831, 0.0432], ["Si", 0.8706, 0.1233, 0.0393], ["Si", 0.6315, 0.8787, 0.0434], ["Si", 0.8758, 0.631, 0.0445], ["Si", 0.0178, 0.2343, 0.9999], ["Si", 0.2285, 0.0292, 0.9989], ["Si", 0.9845, 0.7655, 0.9998], ["Si", 0.2737, 0.4723, 0.0006], ["Si", 0.4878, 0.267, 0.0056], ["Si", 0.7705, 0.9704, 0.9942], ["Si", 0.523, 0.748, 0.9986], ["Si", 0.7344, 0.5339, 1.0], ["O", 0.3331, 0.4209, 0.8556], ["La", 0.5756, 0.1195, 0.8025], ["La", 0.8698, 0.8958, 0.5196], ["O", 0.7784, 0.1791, 0.738], ["Hf", 0.896, 0.7748, 0.7227], ["O", 0.5542, 0.1048, 0.6647], ["O", 0.3877, 0.0851, 0.8415], ["O", 0.7643, 0.7028, 0.6853], ["O", 0.2213, 0.8336, 0.6307], ["O", 0.0097, 0.4426, 0.4823], ["O", 0.6229, 0.8812, 0.8626], ["O", 0.3966, 0.4799, 0.7338], ["O", 0.7703, 0.2107, 0.6547], ["Hf", 0.2727, 0.2257, 0.8562], ["Hf", 0.1319, 0.9599, 0.6778], ["O", 0.8572, 0.0844, 0.5517], ["La", 0.9992, 0.2469, 0.5123], ["O", 0.9097, 0.0975, 0.9069], ["La", 0.4779, 0.0286, 0.9192], ["La", 0.5834, 0.7824, 0.7942], ["O", 0.5468, 0.317, 0.8015], ["La", 0.0086, 0.4995, 0.9246], ["O", 0.4873, 0.866, 0.6452], ["O", 0.3986, 0.6217, 0.8975], ["O", 0.9635, 0.2973, 0.5958], ["O", 0.7774, 0.9778, 0.6346], ["O", 0.7934, 0.4996, 0.9541], ["Hf", 0.2794, 0.6728, 0.8523], ["O", 0.239, 0.2035, 0.4797], ["O", 0.5976, 0.2071, 0.5778], ["Hf", 0.7199, 0.0509, 0.6918], ["Hf", 0.3938, 0.4319, 0.9155], ["Hf", 0.4394, 0.9428, 0.7037], ["O", 0.3946, 0.3796, 0.9868], ["O", 0.7298, 0.7495, 0.4773], ["O", 0.1284, 0.6322, 0.4489], ["O", 0.632, 0.1277, 0.4478], ["O", 0.2592, 0.8774, 0.7181], ["O", 0.674, 0.4223, 0.6617], ["Hf", 0.9674, 0.2023, 0.8577], ["La", 0.0736, 0.9362, 0.9143], ["Hf", 0.3726, 0.7519, 0.6116], ["O", 0.356, 0.246, 0.9111], ["O", 0.8281, 0.0807, 0.8245], ["O", 0.4705, 0.7671, 0.7282], ["La", 0.2463, 0.6564, 0.7242], ["La", 0.7314, 0.2767, 0.9318], ["Hf", 0.0257, 0.4203, 0.6401], ["O", 0.1694, 0.8176, 0.8622], ["O", 0.9616, 0.3098, 0.9605], ["O", 0.887, 0.8759, 0.9844], ["O", 0.55, 0.1913, 0.9672], ["O", 0.3667, 0.7912, 0.8137], ["O", 0.2482, 0.5674, 0.7958], ["O", 0.1231, 0.1026, 0.555], ["O", 0.1635, 0.5497, 0.6577], ["La", 0.2355, 0.9575, 0.7984], ["La", 0.9569, 0.7264, 0.8259], ["O", 0.9819, 0.7913, 0.5726], ["O", 0.7813, 0.6195, 0.8607], ["La", 0.5605, 0.9979, 0.5885], ["O", 0.4861, 0.4198, 0.5924], ["O", 0.1813, 0.3145, 0.6481], ["O", 0.7941, 0.7511, 0.7751], ["O", 0.0491, 0.7104, 0.7489], ["La", 0.5761, 0.5851, 0.7012], ["O", 0.3899, 0.0758, 0.7488], ["Hf", 0.9457, 0.079, 0.7666], ["La", 0.5209, 0.7539, 0.499], ["La", 0.8022, 0.7563, 0.6166], ["Hf", 0.7708, 0.9894, 0.8803], ["O", 0.3864, 0.3651, 0.4509], ["O", 0.0036, 0.2376, 0.7953], ["O", 0.957, 0.3894, 0.6956], ["O", 0.413, 0.3262, 0.6623], ["O", 0.0364, 0.7048, 0.9566], ["O", 0.9554, 0.5014, 0.7995], ["La", 0.2585, 0.9976, 0.5097], ["La", 0.4433, 0.306, 0.534], ["O", 0.2274, 0.4898, 0.9514], ["O", 0.2786, 0.9804, 0.9536], ["O", 0.0489, 0.0748, 0.6349], ["O", 0.6088, 0.9686, 0.7358], ["O", 0.0341, 0.0258, 0.476], ["O", 0.8852, 0.8784, 0.4403], ["Hf", 0.1136, 0.4398, 0.8159], ["O", 0.1032, 0.0825, 0.7276], ["O", 0.0214, 0.9389, 0.7952], ["O", 0.5046, 0.8144, 0.9534], ["O", 0.2503, 0.6234, 0.5863], ["O", 0.7121, 0.4603, 0.7445], ["O", 0.1377, 0.0963, 0.8624], ["O", 0.0108, 0.8024, 0.6648], ["O", 0.5402, 0.5767, 0.8113], ["Hf", 0.3197, 0.4517, 0.6239], ["O", 0.9513, 0.5759, 0.6168], ["O", 0.2804, 0.0682, 0.6601], ["O", 0.2572, 0.3079, 0.7922], ["O", 0.8751, 0.9603, 0.7186], ["O", 0.8141, 0.261, 0.4773], ["O", 0.6898, 0.8392, 0.5589], ["O", 0.2986, 0.7931, 0.4753], ["Hf", 0.5743, 0.2888, 0.6336], ["O", 0.8975, 0.8569, 0.8827], ["La", 0.2782, 0.2367, 0.7159], ["Hf", 0.2175, 0.1662, 0.6034], ["Hf", 0.0931, 0.6986, 0.6132], ["O", 0.6374, 0.135, 0.8801], ["O", 0.1038, 0.3329, 0.8694], ["Hf", 0.89, 0.1288, 0.6102], ["O", 0.4157, 0.606, 0.6494], ["O", 0.516, 0.5381, 0.4826], ["O", 0.7114, 0.9986, 0.9476], ["O", 0.6245, 0.6348, 0.9864], ["O", 0.2646, 0.3357, 0.5743], ["O", 0.4236, 0.8333, 0.5583], ["O", 0.1104, 0.5776, 0.8624], ["Hf", 0.4176, 0.4459, 0.7951], ["Hf", 0.788, 0.3441, 0.7059], ["O", 0.8508, 0.3382, 0.8739], ["La", 0.747, 0.4548, 0.8183], ["La", 0.6225, 0.6597, 0.905], ["O", 0.3648, 0.1059, 0.568], ["O", 0.4776, 0.976, 0.4811], ["O", 0.1151, 0.1248, 0.9844], ["O", 0.5733, 0.437, 0.9119]]}, "structure_after_r2scan": {"lattice_angstrom": [[10.88, 0.0, 0.0], [0.0, 10.88, 0.0], [0.0, 0.0, 31.427]], "sites_fractional": [["Si", 0.9876, 0.9805, 0.4273], ["Si", 0.2771, 0.2613, 0.4336], ["Si", 0.0344, 0.5111, 0.4378], ["Si", 0.2314, 0.7276, 0.4327], ["Si", 0.5252, 0.0217, 0.4349], ["Si", 0.739, 0.2238, 0.4335], ["Si", 0.4787, 0.4775, 0.4359], ["Si", 0.7733, 0.769, 0.4271], ["Si", 0.1327, 0.3729, 0.3914], ["Si", 0.3815, 0.1219, 0.3899], ["Si", 0.1306, 0.8698, 0.3879], ["Si", 0.3744, 0.6186, 0.3906], ["Si", 0.6287, 0.3741, 0.3936], ["Si", 0.876, 0.1241, 0.3873], ["Si", 0.6241, 0.8761, 0.3887], ["Si", 0.8828, 0.6136, 0.3928], ["Si", 0.0031, 0.2525, 0.3467], ["Si", 0.2526, 0.0004, 0.3463], ["Si", 0.9983, 0.7457, 0.3465], ["Si", 0.2505, 0.4979, 0.3457], ["Si", 0.5036, 0.2527, 0.347], ["Si", 0.7496, 0.9999, 0.3448], ["Si", 0.4977, 0.7479, 0.347], ["Si", 0.7505, 0.4988, 0.3481], ["Si", 0.125, 0.125, 0.3029], ["Si", 0.375, 0.375, 0.3029], ["Si", 0.125, 0.625, 0.3029], ["Si", 0.375, 0.875, 0.3029], ["Si", 0.625, 0.125, 0.3029], ["Si", 0.875, 0.375, 0.3029], ["Si", 0.625, 0.625, 0.3029], ["Si", 0.875, 0.875, 0.3029], ["Si", 0.0, 0.0, 0.2596], ["Si", 0.25, 0.25, 0.2596], ["Si", 0.0, 0.5, 0.2596], ["Si", 0.25, 0.75, 0.2596], ["Si", 0.5, 0.0, 0.2596], ["Si", 0.75, 0.25, 0.2596], ["Si", 0.5, 0.5, 0.2596], ["Si", 0.75, 0.75, 0.2596], ["Si", 0.125, 0.375, 0.2164], ["Si", 0.375, 0.125, 0.2164], ["Si", 0.125, 0.875, 0.2164], ["Si", 0.375, 0.625, 0.2164], ["Si", 0.625, 0.375, 0.2164], ["Si", 0.875, 0.125, 0.2164], ["Si", 0.625, 0.875, 0.2164], ["Si", 0.875, 0.625, 0.2164], ["Si", 0.0, 0.25, 0.1731], ["Si", 0.25, 0.0, 0.1731], ["Si", 0.0, 0.75, 0.1731], ["Si", 0.25, 0.5, 0.1731], ["Si", 0.5, 0.25, 0.1731], ["Si", 0.75, 0.0, 0.1731], ["Si", 0.5, 0.75, 0.1731], ["Si", 0.75, 0.5, 0.1731], ["Si", 0.125, 0.125, 0.1298], ["Si", 0.375, 0.375, 0.1298], ["Si", 0.125, 0.625, 0.1298], ["Si", 0.375, 0.875, 0.1298], ["Si", 0.625, 0.125, 0.1298], ["Si", 0.875, 0.375, 0.1298], ["Si", 0.625, 0.625, 0.1298], ["Si", 0.875, 0.875, 0.1298], ["Si", 0.9953, 0.0018, 0.0854], ["Si", 0.2475, 0.2507, 0.0881], ["Si", 0.9998, 0.5004, 0.0858], ["Si", 0.247, 0.7528, 0.0851], ["Si", 0.4971, 0.0035, 0.0858], ["Si", 0.7491, 0.2511, 0.0852], ["Si", 0.4972, 0.5051, 0.0856], ["Si", 0.7483, 0.7526, 0.0881], ["Si", 0.1239, 0.3707, 0.0434], ["Si", 0.3649, 0.1264, 0.0432], ["Si", 0.1213, 0.8784, 0.0414], ["Si", 0.3707, 0.6303, 0.0404], ["Si", 0.6278, 0.3823, 0.0426], ["Si", 0.8652, 0.122, 0.0399], ["Si", 0.6277, 0.8795, 0.0446], ["Si", 0.8722, 0.6295, 0.0446], ["Si", 0.01, 0.233, 0.0005], ["Si", 0.2185, 0.0277, 0.9974], ["Si", 0.9772, 0.7665, 0.0001], ["Si", 0.2706, 0.4731, 0.001], ["Si", 0.481, 0.2679, 0.0051], ["Si", 0.7632, 0.9705, 0.9945], ["Si", 0.5167, 0.7482, 0.0014], ["Si", 0.7295, 0.5354, 0.9994], ["O", 0.3166, 0.417, 0.8542], ["La", 0.5484, 0.1116, 0.8005], ["La", 0.8583, 0.8891, 0.5187], ["O", 0.7489, 0.1676, 0.7381], ["Hf", 0.8696, 0.7662, 0.7197], ["O", 0.5341, 0.1004, 0.6626], ["O", 0.3637, 0.0838, 0.8417], ["O", 0.736, 0.6908, 0.6843], ["O", 0.1998, 0.819, 0.6338], ["O", 0.0088, 0.4375, 0.4807], ["O", 0.5929, 0.8861, 0.8651], ["O", 0.3455, 0.4561, 0.7294], ["O", 0.7541, 0.2003, 0.6544], ["Hf", 0.2493, 0.2246, 0.8562], ["Hf", 0.1047, 0.9522, 0.678], ["O", 0.8393, 0.0752, 0.5505], ["La", 0.9896, 0.2446, 0.5129], ["O", 0.8888, 0.0959, 0.9059], ["La", 0.46, 0.0324, 0.9183], ["La", 0.5649, 0.7729, 0.7962], ["O", 0.5134, 0.3092, 0.7972], ["La", 0.0062, 0.497, 0.928], ["O", 0.4626, 0.8619, 0.6447], ["O", 0.3839, 0.6224, 0.8935], ["O", 0.9431, 0.2868, 0.5943], ["O", 0.7516, 0.9669, 0.6325], ["O", 0.7863, 0.5038, 0.9528], ["Hf", 0.2543, 0.6717, 0.8512], ["O", 0.2372, 0.2008, 0.4792], ["O", 0.5807, 0.2009, 0.5766], ["Hf", 0.6954, 0.0411, 0.6902], ["Hf", 0.3818, 0.4308, 0.9134], ["Hf", 0.4122, 0.9319, 0.7038], ["O", 0.3903, 0.3821, 0.9862], ["O", 0.7213, 0.7471, 0.4748], ["O", 0.1256, 0.6293, 0.4478], ["O", 0.6293, 0.1251, 0.447], ["O", 0.2292, 0.8708, 0.7199], ["O", 0.6446, 0.4081, 0.6652], ["Hf", 0.9433, 0.1977, 0.8554], ["La", 0.0507, 0.9326, 0.9138], ["Hf", 0.3517, 0.7433, 0.6118], ["O", 0.3358, 0.2469, 0.9108], ["O", 0.8062, 0.0707, 0.824], ["O", 0.442, 0.7583, 0.7271], ["La", 0.2154, 0.6505, 0.722], ["La", 0.7202, 0.277, 0.9314], ["Hf", 0.0018, 0.41, 0.6391], ["O", 0.1426, 0.8149, 0.8608], ["O", 0.95, 0.3071, 0.9611], ["O", 0.8811, 0.8776, 0.9837], ["O", 0.5383, 0.1952, 0.9652], ["O", 0.3445, 0.7878, 0.8138], ["O", 0.2197, 0.5643, 0.7954], ["O", 0.1102, 0.093, 0.5544], ["O", 0.1393, 0.54, 0.6562], ["La", 0.2113, 0.9546, 0.7986], ["La", 0.9248, 0.7252, 0.8239], ["O", 0.9608, 0.7821, 0.5721], ["O", 0.7096, 0.6404, 0.8476], ["La", 0.5444, 0.9891, 0.5874], ["O", 0.4651, 0.4134, 0.5923], ["O", 0.1556, 0.304, 0.6475], ["O", 0.7708, 0.7665, 0.7727], ["O", 0.0161, 0.6935, 0.7474], ["La", 0.5492, 0.5736, 0.7059], ["O", 0.3659, 0.0685, 0.7488], ["Hf", 0.9182, 0.0702, 0.7652], ["La", 0.5138, 0.7497, 0.4993], ["La", 0.7788, 0.7411, 0.6148], ["Hf", 0.7481, 0.9882, 0.8806], ["O", 0.3833, 0.3627, 0.4499], ["O", 0.9716, 0.233, 0.7929], ["O", 0.9335, 0.38, 0.6945], ["O", 0.386, 0.3081, 0.6592], ["O", 0.0274, 0.7065, 0.9563], ["O", 0.9207, 0.5011, 0.8045], ["La", 0.2488, 0.9921, 0.5086], ["La", 0.4237, 0.2979, 0.5338], ["O", 0.2235, 0.4948, 0.9518], ["O", 0.2609, 0.9775, 0.9511], ["O", 0.0271, 0.0636, 0.6334], ["O", 0.5831, 0.96, 0.7342], ["O", 0.0293, 0.0207, 0.4754], ["O", 0.8807, 0.8749, 0.4389], ["Hf", 0.0818, 0.4388, 0.8162], ["O", 0.0768, 0.0781, 0.727], ["O", 0.9961, 0.9302, 0.7934], ["O", 0.4896, 0.8137, 0.9563], ["O", 0.2288, 0.6167, 0.5855], ["O", 0.7021, 0.4527, 0.7457], ["O", 0.113, 0.094, 0.8603], ["O", 0.9857, 0.7925, 0.6638], ["O", 0.5095, 0.5665, 0.7912], ["Hf", 0.2985, 0.4422, 0.6238], ["O", 0.9284, 0.5657, 0.6151], ["O", 0.2562, 0.0555, 0.6606], ["O", 0.2238, 0.3021, 0.7926], ["O", 0.8557, 0.9546, 0.7151], ["O", 0.8112, 0.2593, 0.4757], ["O", 0.6721, 0.8251, 0.5567], ["O", 0.2928, 0.7917, 0.4739], ["Hf", 0.5512, 0.2786, 0.633], ["O", 0.8692, 0.8494, 0.8834], ["La", 0.2504, 0.2291, 0.7155], ["Hf", 0.2008, 0.1562, 0.6035], ["Hf", 0.0718, 0.6884, 0.6124], ["O", 0.6192, 0.1361, 0.8797], ["O", 0.0795, 0.3298, 0.8687], ["Hf", 0.8686, 0.1189, 0.6092], ["O", 0.3969, 0.5965, 0.6489], ["O", 0.5106, 0.5371, 0.4817], ["O", 0.6985, 0.9971, 0.9486], ["O", 0.6197, 0.6375, 0.9876], ["O", 0.2433, 0.3267, 0.5739], ["O", 0.4048, 0.8251, 0.5585], ["O", 0.0868, 0.5741, 0.8632], ["Hf", 0.3809, 0.4363, 0.7907], ["Hf", 0.7661, 0.3325, 0.7065], ["O", 0.8267, 0.3338, 0.8717], ["La", 0.707, 0.4479, 0.8187], ["La", 0.5997, 0.671, 0.9072], ["O", 0.3495, 0.0986, 0.5683], ["O", 0.4728, 0.974, 0.4807], ["O", 0.1062, 0.1246, 0.9836], ["O", 0.5605, 0.4404, 0.9086]]}, "definitions": "The barrier for holes is the channel's valence edge less the insulator's, and that for electrons is the insulator's conduction edge less the channel's. By our own rule, the glass's valence edge passes over one filled level for every 20 anions, which in oxides usually puts it 0.2 to 0.7 eV under the highest, and with nitrogen can put it further. Its conduction edge passes over up to as many empty levels that are spread over fewer than ten atoms.", "run_times": ["r²SCAN and HSE06 on the channel's crystal in our DFT code (8 atoms): 26 s on 16 vCPUs (Intel Xeon).", "melt, quench and vibrations of the glass with PET-MAD, 6 runs (99 atoms): 818 to 2,254 s each on 4 vCPUs (AMD EPYC, Intel Xeon).", "r²SCAN relaxation of the glass in our DFT code, 6 runs (99 atoms): 129 to 934 s each on 16 vCPUs (AMD EPYC, Intel Xeon).", "levels of the glass in our DFT code, once with HSE06 and twice with dielectric-dependent PBE0, 6 runs (99 atoms): 466 to 1,230 s each on 16 vCPUs (AMD EPYC, Intel Xeon).", "melt and quench of the insulator on the channel with PET-MAD, 10 runs (214 atoms): 467 to 1,202 s each on 16 vCPUs (AMD EPYC, Intel Xeon).", "r²SCAN relaxation of the stack in our DFT code, 10 runs (214 atoms): 199 to 460 s each on 16 vCPUs (AMD EPYC, Intel Xeon)."]}